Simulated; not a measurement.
{"property": "adsorption energy beyond DFT", "adsorbate": "HF", "adsorbate_name": "hydrogen fluoride", "adsorbate_formula": "HF", "surface": "bare C54-TiSi₂(001)", "series": ["Adsorption of the hydrides of C, N, O and F on bare C54-TiSi₂(001), changing the element", "Adsorption of the hydrogen halides on bare C54-TiSi₂(001), changing the halogen", "Adsorption of fluorinating gases on bare C54-TiSi₂(001), changing the gas", "Adsorption of HF on bare silicides and aluminides, changing the compound"], "definition": "The energy of the slab with one adsorbate, less those of the relaxed clean slab and the free adsorbate, so that a negative one means binding. It has no zero-point, thermal or spin–orbit term.", "slab": "The slab was cut from the bulk crystal, with 4 atomic layers. The lowest 2 are held at the bulk's places. Its cell has 32 Ti and 64 Si, and one adsorbate on one side, which is 0.64 per nm².", "structures": "A value beyond DFT is from single points on r²SCAN+rVV10's lattice and structures, and not at its own minimum. The structure with the adsorbate is the lowest found in which it stays whole, from poses that learned potentials proposed. Its F is bonded to 1 Ti of the surface.", "methods": {"RPA": "Exact exchange and the RPA's correlation on PBEsol's orbitals, with PAW, cutoffs of 570 eV for the orbitals and 200 eV for the response, and the DFT code's own corrections for that cutoff and for the mesh. It takes the whole slab, without spin, in a cell 22 Å high, with a shifted 2×2 mesh, and the free adsorbate in a box. The slab has Fermi–Dirac smearing of 0.1 eV.", "the functionals": "Plane-wave PAW DFT, with a dipole correction and Gaussian smearing of 0.2 eV, extrapolated to none. r²SCAN+rVV10 relaxed the slabs at a cutoff of 570 eV with a shifted 2×2 mesh, and their energies are single points with a Γ-centred 3×3 mesh. rev-vdW-DF2, vdW-DF2, optB88-vdW and RPBE each relaxed the lowest structure and its references again, with no search of its own (so a looser form may be lower in it) and with the slab scaled to its own lattice, at 510 eV (570 for vdW-DF2 and optB88-vdW). The free adsorbate is in a box, at Γ with 0.01 eV of smearing. The DFT code's cutoffs are the middle of a smooth edge, and its single points have its search for lower electronic states. The slab's runs have no spin."}, "known_errors": {"beyond DFT": "This sort of face and adsorbate is unchecked against measurements. In tests of convergence alone, a finer mesh or a higher response cutoff moved the RPA by 0.01 eV (1%) on average.", "the functionals": "This sort of face wasn't checked against measurements. On others r²SCAN+rVV10 mostly bound small adsorbates too strongly, with mean errors of 23% for atoms, radicals and CO on bare metals, 31% for other molecules there and 41% on bare conducting compounds. Against the RPA on its own structures, on Cu, Ru, Mo and TiN, r²SCAN+rVV10 bound molecules more strongly by 0.42 eV on average (44%, in 38 cases), and atoms and radicals by 0.45 eV (12%, in 17). rev-vdW-DF2 did so by 21% and 13%. In 70 random cases, two searches that were at least as thorough as this one differed by over 0.05 eV in five (by up to 1.2 eV, or about 50%), and in a sixth only one of them found a minimum with the molecule whole. So a lower structure is missed in a few per cent or more. In 25 cases, 1.3 to 2 times the area moved the energy by 0.02 eV on average (1%), and 0.19 at most. On ten metallic faces two more held layers moved CO's and O's energies by 0.06 eV on average (2%), and by 0.13 at most."}, "notes": ["This four-layer slab takes a slight (2×1) distortion, which is calculated and not a measured one.", "The energies here count from a higher, metastable form."], "adsorption_energy_eV": {"RPA": -0.42, "r²SCAN+rVV10": -0.73, "rev-vdW-DF2": -0.64, "optB88-vdW": -0.71, "RPBE": -0.36}, "agreement": "All the methods agree on the sign.", "structure": {"about": "In Å, from the slab's nearest atom, with z along the outward normal.", "cell_ang": [[12.547, 0.0, 0.0], [-1.763, 12.492, 0.0], [0.0, 0.0, 23.0]], "adsorbate": ["F -0.22 -0.23 2.17", "H -0.99 -0.79 1.92"], "nearest_atoms_of_the_slab": ["Ti 0.00 0.00 0.00", "Si -1.97 -1.88 0.07", "Si -2.82 0.48 -0.04", "Si 0.89 -2.73 0.02", "Si -0.85 2.45 -0.08", "Si 2.70 -0.70 -0.09", "Si 1.67 2.36 -0.08", "Ti -4.67 -1.48 -0.08", "Ti -1.04 -4.59 -0.07", "Ti -2.30 -0.74 -2.21"]}, "run_times": ["the RPA on PBEsol's orbitals, in the DFT code, 2 runs (2 to 98 atoms): 12 to 1,773 s each on one H100.", "the RPA on PBEsol's orbitals, in the DFT code (96 atoms): 405 s on one H200."]}